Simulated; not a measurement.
{"formula": "AgMg2InSe4", "space_group": "I-42m", "property": "doping limits", "method": {"name": "r²SCAN+rVV10 supercells of the charged native defects, at one k-point, corrected for their size, and set against HSE06's band edges", "program": "VASP 6.6.1, with our DFT code for the band edges and the permittivity, and pydefect 0.10.1 for the correction", "known_error": "Where two crystals' limits differed by 0.75 eV or more, the one with the lower value had reached the higher measured carrier density in 26 of 26 p-type pairs, mostly against three oxides, and 36 of 47 n-type ones, and in wide gaps the limits can be too hopeful by 0.7 eV or more."}, "notes": ["The limits are from vacancies of Ag, Mg, In and Se; interstitial Ag, Mg, In and Se; the antisites Se on Ag, Se on Mg, Se on In, Ag on Se, Mg on Se, Mg on Ag, In on Se, In on Ag, In on Mg, Ag on Mg, Ag on In and Mg on In. Net charges are in brackets, with any spin. With its electrons paired, each is taken at its usual charges, or, if it has none, at growing charges of both signs, up to one that is too great for it, and beyond 4 only as far as its ions' full charges lead. Unpaired electrons are tried where one of those states has a level for them. A listed state needn't be the defect's stable one anywhere in the gap, and at a high charge may include carriers that the host traps beside it. The supercell has 48 atoms, and its images lie 11.2 Å apart. There, at one mean-value k-point, away from Γ, VASP relaxed 84 defect structures with PBEsol, and then, with r²SCAN+rVV10, each defect's best at each charge that it held. A relaxation stops, often at its first step in the second functional, once it is predicted to gain under 4 meV more in the first or 8 meV in the second, and that gain is counted. One that runs out of steps may have up to 50 meV left. The size correction (after Kumagai and Oba) uses a static permittivity of 8.0 to 8.3 by axis.", "A limit is the Fermi level at which the first of these native defects costs nothing, and says nothing of whether a dopant dissolves or is shallow.", "The remaining notes are on the crystal's structure and ground state.", "r²SCAN+rVV10 puts Cu's and Ag's filled d levels too high, so such a compound's gap is typically 0.6 to 1.1 eV too narrow, and can close."], "values": {"host_band_gap_eV": 2.21, "p_type_limit_above_valence_band_eV": 0.84, "n_type_limit_below_conduction_band_eV": 0.3, "growth_for_these_limits": "the best for each doping"}, "structure": {"cell": {"a": 6.051, "c": 11.708}, "sites": [["Ag", "2a", 0, 0, 0], ["Mg", "4d", 0, 0.5, 0.25], ["In", "2b", 0, 0, 0.5], ["Se", "8i", 0.2457, 0.2457, 0.371]], "relaxed_in": "r²SCAN+rVV10", "starting_structure": "a calculated one from the Alexandria database"}, "ground_state": {"method": "r²SCAN+rVV10", "program": "our DFT code", "energy_above_hull_meV_per_atom": 17, "magnetic_order": "none"}, "notes_on_the_results": {"notes": ["Aligned by the mean electrostatic potential, HSE06's valence-band top lies 0.37 eV below r²SCAN+rVV10's, and its conduction-band bottom 0.17 eV above r²SCAN+rVV10's, whose gap is 1.67 eV with the supercell's settings. The chemical potentials are bounded by the crystal's competing phases, calculated in our DFT code with r²SCAN+rVV10 at 0 K. Any lower form of its own formula is ignored. These energies put the crystal 17 meV per atom above its competing phases of other formulas, which is within the functional's error, so it is taken as level with them, which narrows the chemical potentials' range or fixes them.", "p-type limit: 0.84 eV, counted from the valence-band top into the gap. With the Fermi level there, In on Mg (+) costs nothing. This is with chemical potentials, counted from the elements at 0 K, of −0.15 eV for Ag, −2.88 eV for Mg, −1.71 eV for In and −0.07 eV for Se, in equilibrium with solid MgSe from the Materials Project, solid AgInSe₂ from the Materials Project, solid Ag₂Se from the Materials Project and solid MgSe₂ from the Materials Project.", "In that growth, with the Fermi level at the valence-band top, the formation energies, in the order in which the donors would pin it, are −0.84 eV for In on Mg (+), −0.77 eV for Mg on Ag (+), −0.89 eV for In on Ag (2+), −0.06 eV for interstitial Ag (+), 0.20 eV for interstitial Mg (2+), 0.99 eV for interstitial In (3+), 0.87 eV for Se on Mg (2+), 0.95 eV for Se on Ag (2+, spin 1/2), 1.53 eV for Se on Ag (3+), 1.29 eV for the Se vacancy (2+), 0.66 eV for In on Ag (+, spin 1/2), 2.13 eV for Ag on Se (3+), 0.77 eV for Se on Ag (+), 2.30 eV for In on Se (3+), 3.35 eV for In on Se (4+, spin 1/2), 3.36 eV for Mg on Se (4+), 1.73 eV for interstitial In (2+, spin 1/2), 4.63 eV for In on Se (5+), 1.02 eV for Se on Mg (+, spin 1/2), 1.04 eV for Se on In (+), 2.35 eV for Ag on Se (2+, spin 1/2), 3.95 eV for Mg on Se (3+, spin 1/2), 2.99 eV for In on Se (2+, spin 1/2), 3.04 eV for Mg on Se (2+), 2.04 eV for interstitial Mg (+, spin 1/2), 2.22 eV for Ag on Se (+), 2.76 eV for interstitial In (+), 2.83 eV for the Se vacancy (+, spin 1/2) and 3.95 eV for In on Se (+). Where a defect costs more at a greater charge, by these energies it never takes that charge with the Fermi level in the gap. For a lower form of In on Se (5+) there is only a rough estimate from PBEsol, by which it would pin the Fermi level later. In on Mg (+) has 4 Se at 2.61 Å, where Mg had 4 Se at 2.57 Å.", "n-type limit: 0.30 eV, counted from the conduction-band bottom into the gap. With the Fermi level there, Ag on Mg (−) costs nothing. By HSE06's edges that is too near the edge to tell whether n-type doping is hindered. This is with chemical potentials, counted from the elements at 0 K, of 0.00 eV for Ag, −2.41 eV for Mg, −0.92 eV for In and −0.54 eV for Se, in equilibrium with elemental Ag, solid MgSe from the Materials Project, solid AgInSe₂ from the Materials Project and solid MgIn₂Se₄ from the Materials Project.", "In that growth, with the Fermi level at the conduction-band bottom, the formation energies, in the order in which the acceptors would pin it, are −0.30 eV for Ag on Mg (−), −0.27 eV for the Ag vacancy (−), −0.26 eV for Mg on In (−), 0.01 eV for the Mg vacancy (2−), 0.41 eV for Ag on In (2−), 1.68 eV for the In vacancy (3−), 1.61 eV for Se on Mg (2−), 1.88 eV for the In vacancy (2−, spin 1/2), 0.98 eV for Ag on In (−, spin 1/2), 1.04 eV for the Mg vacancy (−, spin 1/2), 2.31 eV for interstitial Se (2−), 1.47 eV for In on Mg (−), 3.18 eV for the Se vacancy (2−), 2.00 eV for Se on Mg (−, spin 1/2), 2.41 eV for interstitial Se (−, spin 1/2), 5.18 eV for In on Se (2−, spin 1/2), 2.63 eV for the Se vacancy (−, spin 1/2), 6.13 eV for Mg on Se (2−), 3.40 eV for Ag on Se (−), 4.35 eV for In on Se (−) and 5.71 eV for Mg on Se (−, spin 1/2). Where a defect costs more at a greater charge, by these energies it never takes that charge with the Fermi level in the gap. For a lower form of interstitial Se (2−), Se on Mg (4−), a lower form of Mg on Se (2−), Mg on Se (4−), Mg on Se (3−) and In on Se (3−) there is only a rough estimate from PBEsol, by which each would pin the Fermi level later. Ag on Mg (−) has 4 Se at 2.63 Å, where Mg had 4 Se at 2.57 Å.", "Se on Mg (4+), Se on Mg (3+), Se on In (3+) and Se on In (2+) are left out, since each doesn't hold that charge here, and takes electrons from the valence band or from distant atoms. Ag on Se (3−) and Ag on Se (2−) are left out, since each doesn't hold that charge here, and gives electrons to the conduction band or to distant atoms. Whether a defect holds a charge was tested only in PBEsol or r²SCAN, so a state that is left out might be held with the Fermi level between r²SCAN's band edge and HSE06's. A hole or an electron in a wide orbital that is made of a band's own states is taken to move with that band's edge from r²SCAN to HSE06. The formation energies above include that change, which is 0.74 eV for In on Se (5+), 0.37 eV for In on Se (4+, spin 1/2) and 0.17 eV for In on Se (2−, spin 1/2)."]}, "run_times": {"this_property": ["Our DFT code, r²SCAN single point, 2 runs (8 atoms): 8 s (75 k-points) and 13 s (200 k-points) on 4 vCPUs (AMD EPYC).", "Our DFT code, r²SCAN single point with band energies, 3 runs (8 atoms): from 8 s (75 k-points, bands at 3 k-points) to 15 s (75 k-points, bands at 49 k-points) on 4 vCPUs (AMD EPYC), summing to 34 s.", "Our DFT code, HSE06 single point (8 atoms, 75 k-points): 34 s on 16 vCPUs (AMD EPYC).", "Our DFT code, r²SCAN DFPT Γ-point phonons, permittivity and Born charges with their ground state (8 atoms, 75 k-points, further k-points of its own for the field's response): 42 s on 16 vCPUs (AMD EPYC).", "pydefect, finite-size charge corrections, 135 runs: 2 to 3 s each on 4 vCPUs, summing to 5.6 min.", "Its runs, timed or not, include those on the perfect crystal, and any on an element, but not those behind its hull of competing phases."]}}